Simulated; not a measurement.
{"formula": "Sc6SeO12", "space_group": "R-3", "property": "lattice thermal conductivity", "of": {"temperature_K": 600}, "method": {"name": "the phonons' Boltzmann equation with three-phonon, four-phonon and isotope scattering, and wave-like tunnelling between branches, on forces from r²SCAN", "program": "The DFT code, phono3py 4.13 and FourPhonon 1.3, with our own scripts for the force constants", "known_error": "In our test of r²SCAN near 300 K on 7 crystals with such strongly damped phonons, it was typically a factor of 1.4 from the measured value, and mostly too low."}, "notes": ["The crystal is taken as perfectly ordered, and any mixing of its elements on one kind of site, as in a solid solution, would usually lower the conductivity, and greatly if their masses differ widely.", "The conductivity is a mean over directions, for the perfect lattice as it is at 0 K, whether or not that survives to this temperature.", "The force constants were fitted to the forces in 74 randomly displaced supercells, with Born charges found by perturbation theory with r²SCAN.", "The strongest bonds set the cubic forces' share, which says little of a loosely held atom.", "The carriers' medians are weighted by the heat that each mode carries, and that of the free path needn't be the product of the other two. These medians follow whichever modes still carry the heat, so more scattering can raise them.", "Branches are counted from the lowest at each wavevector.", "The phonons' mesh has 375 wavevectors, and a listed mode's share of the heat is that of all its equivalent wavevectors together. The modes nearest Γ also stand for the longer waves that the mesh misses, so their shares, and those of the lowest frequencies, depend on the mesh.", "Tunnelling between branches is in the conductivity, and is left out of the shares of the heat and of the medians.", "An element's sites are numbered in the order in which the structure lists them.", "Wavevectors q are in the reciprocal axes of the conventional cell.", "The remaining notes are on the crystal's structure and ground state.", "The gap in r²SCAN is typically 20 to 30% too narrow, by our tests."], "caution": "Some of these results are doubtful; see the notes after them.", "values": {"conductivity_W_per_m_K": 3.6, "conductivity_by_axis_W_per_m_K": {"a": 3.4, "b": 3.4, "c": 4.0}, "isotopically_pure_conductivity_W_per_m_K": 3.6, "conductivity_in_100_nm_grains_W_per_m_K": 3.0, "conductivity_by_axis_within_one_100_nm_grain_W_per_m_K": {"a": 2.9, "b": 2.9, "c": 3.4}, "frequency_below_which_heat_is_carried_in_100_nm_grains_cm-1": {"50%": 99, "90%": 349}, "percent_of_heat_by_the_lowest_three_branches_in_100_nm_grains": 73, "lattice_thermal_diffusivity_mm2_per_s": 1.0, "isochoric_heat_capacity_MJ_per_m3_K": 3.48, "heat_carriers": {"median_free_path_nm": 15, "median_speed_km_per_s": 4.6, "median_lifetime_ps": 3.0, "percent_of_heat_capacity_that_carries_half_the_heat": 0.47}, "frequency_below_which_heat_is_carried_cm-1": {"50%": 92, "90%": 293}, "percent_of_heat_by_frequency_cm-1": {"0 to 50": 22, "50 to 100": 38, "100 to 150": 19, "150 to 200": 5, "200 to 250": 3, "250 to 300": 3, "300 to 350": 2, "350 to 400": 2, "400 to 450": 2, "over 450": 4}, "percent_of_heat_by_branch": {"1": 16, "2": 39, "3": 23, "4": 2, "5": 1, "6": 1, "7 to 57": 18}, "modes_that_carry_the_most_heat": [{"branch": 2, "at": "q = (1/5, 0, 0)", "equivalent_wavevectors": 6, "frequency_cm-1": 43, "speed_km_per_s": 5.1, "lifetime_ps": 23, "percent_of_heat": 13.1}, {"branch": 3, "at": "q = (0, 1/5, 1/5)", "equivalent_wavevectors": 6, "frequency_cm-1": 98, "speed_km_per_s": 8.1, "lifetime_ps": 4.1, "percent_of_heat": 5.1}, {"branch": 3, "at": "q = (1/5, 0, 0)", "equivalent_wavevectors": 6, "frequency_cm-1": 68, "speed_km_per_s": 7.7, "lifetime_ps": 3.0, "percent_of_heat": 4.0}, {"branch": 3, "at": "q = (1/5, 0, 1/5)", "equivalent_wavevectors": 6, "frequency_cm-1": 93, "speed_km_per_s": 7.7, "lifetime_ps": 3.2, "percent_of_heat": 3.5}, {"branch": 1, "at": "q = (0, 0, 1/5)", "equivalent_wavevectors": 2, "frequency_cm-1": 38, "speed_km_per_s": 4.9, "lifetime_ps": 16, "percent_of_heat": 2.9}, {"branch": 2, "at": "q = (0, 0, 1/5)", "equivalent_wavevectors": 2, "frequency_cm-1": 38, "speed_km_per_s": 4.9, "lifetime_ps": 16, "percent_of_heat": 2.9}, {"branch": 2, "at": "q = (1/5, 0, 1/5)", "equivalent_wavevectors": 6, "frequency_cm-1": 55, "speed_km_per_s": 4.9, "lifetime_ps": 6.0, "percent_of_heat": 2.8}, {"branch": 3, "at": "q = (0, 0, 1/5)", "equivalent_wavevectors": 2, "frequency_cm-1": 63, "speed_km_per_s": 8.1, "lifetime_ps": 5.5, "percent_of_heat": 2.6}], "heat_capacity_weighted_anharmonic_linewidth_percent_of_frequency": 4.4, "cubic_forces_at_classical_thermal_displacements_percent_of_harmonic": 18, "four_phonon_percent_of_heat_carrying_phonons_scattering": 14, "tunnelling_percent_of_conductivity": 27}, "structure": {"cell": {"a": 9.091, "c": 8.712}, "sites": [["Sc", "18f", 0.0406, 0.2545, 0.6417], ["Se", "3a", 0, 0, 0], ["O", "18f", 0.0283, 0.2225, 0.3993], ["O", "18f", 0.0399, 0.1841, 0.8875]], "relaxed_in": "r²SCAN", "starting_structure": "a calculated one from the Alexandria database"}, "ground_state": {"method": "r²SCAN", "program": "dft", "energy_above_hull_meV_per_atom": 2, "magnetic_order": "none"}, "notes_on_the_results": {"notes": ["The conductivity would be 13% higher without four-phonon scattering, and unchanged in the relaxation-time approximation.", "Our own correction for the longest sound waves, which phono3py's mesh samples poorly, gives 13% of the conductivity.", "The grains' walls are taken to scatter every phonon. The conductivity in grains includes 0.98 W/(m K) of tunnelling, which was calculated again with the walls' scattering added to the modes' widths. The values by axis within one grain include tunnelling.", "Tunnelling isn't calculated again for the mean values without four-phonon scattering and with one isotope of each element, but is held at 0.98 W/(m K).", "By the fitted force constants, the lowest optical mode at Γ is 152 cm⁻¹, with 77% of its kinetic energy on Sc and 23% on O (15% on O2); and the lowest mode of the waves that double the cell, at q = (0, 1/2, 1), is 101 cm⁻¹, moving the atoms mostly perpendicular to c, with 63% of its kinetic energy on Sc and 37% on O (21% on O2 and 17% on O1). A mode can be low because its atoms are heavy, so these shares needn't show which atom is held most loosely.", "At 600 K its phonons are strongly damped. Heat then also shifts their frequencies, which is left out, and can change the value by a third or more.", "A separate calculation of its harmonic spectrum, by frozen waves, found no imaginary mode at its own wavevectors."]}, "run_times": {"this_property": ["Drawing of randomly displaced supercells: 2 s on 4 vCPUs (Intel Xeon).", "r²SCAN single point, 56 runs: from 9 s (95 atoms, 4 k-points) to 22 s (95 atoms, 2×2×2 k-mesh) on 16 vCPUs (AMD EPYC), summing to 12 min.", "r²SCAN single point, 22 runs: from 16 s (57 atoms, 4 k-points) to 27 s (76 atoms, 4 k-points) on 4 vCPUs (AMD EPYC), summing to 7.7 min.", "r²SCAN DFPT permittivity and Born charges with their ground state (19 atoms, 54 k-points, further k-points of its own for the field's response): 30 s on 4 vCPUs (Intel Xeon 6975P-C).", "phono3py and FourPhonon, phonon Boltzmann transport with three-phonon scattering and randomly sampled four-phonon processes, after a fit of force constants to given forces (19 atoms, 375 three-phonon q-points): 4.2 min on 16 vCPUs (Intel Xeon).", "Together these used 4.9 vCPU-hours."]}}